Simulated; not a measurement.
{"formula": "ZrGeTe4", "space_group": "Cmc2_1", "property": "spin–orbit splittings at the band edges", "method": {"name": "r²SCAN with spin–orbit coupling", "program": "dft", "known_error": "In our tests on 11 semiconductors with no atom heavier than tellurium, r²SCAN's split-off energies were typically 5% under the measured ones (in Carrier and Wei, arXiv:cond-mat/0403409), while its gaps are usually too narrow, and its spin splittings have had only one test against measurement (Sakano et al., arXiv:1205.3005)."}, "notes": ["The bands, and so the gap, were made self-consistent with spin–orbit coupling, with no atom moved.", "Coordinates of k are in the reciprocal axes of the conventional cell."], "caution": "The crystal's structure or ground state is in some doubt; see the notes after the results.", "structure": {"cell": {"a": 4.007, "b": 16.194, "c": 11.078}, "sites": [["Zr", "4a", 0, 0.1529, 0], ["Ge", "4a", 0, 0.2716, 0.1911], ["Te", "4a", 0, 0.1208, 0.7264], ["Te", "4a", 0, 0.2217, 0.4233], ["Te", "4a", 0, 0.3994, 0.6859], ["Te", "4a", 0, 0.4815, 0.4698]], "relaxed_in": "r²SCAN+rVV10", "starting_structure": "a measured one from the Crystallography Open Database"}, "values": {"r²SCAN_gap_without_the_coupling_eV": 0.48, "r²SCAN_gap_with_the_coupling_eV": 0.38, "valence_top_at": "near k = (0.01, 1, 0)", "conduction_bottom_at": "near k = (0.01, 0.02, 0.48)", "valence_spin_splitting_meV": 15, "valence_spin_splitting_coefficient_α_eV_Å": 0.37, "conduction_spin_splitting_meV": 3}, "measured": ["Measured: band gap 0.5 eV (photoresponse onset)."], "ground_state": {"method": "r²SCAN+rVV10", "program": "dft", "energy_above_hull_meV_per_atom": 0, "magnetic_order": "none"}, "notes_on_the_results": {"notes": ["Without the coupling, the valence edge at the zone-boundary point k = (0, 1, 0) has three levels within 415 meV. With it, the second pair of levels there lies 220 meV lower than the first, and the third 563 meV lower. The closest fit to one threefold level has a split-off energy of 351 meV. That doesn't count as a value, since levels so far apart may be unrelated, and fit by chance.", "Without the coupling, the conduction edge isn't a threefold level that lies clear of the other bands, so it gets no split-off energy.", "Spins at the valence edge: the band's two branches lie 15 meV apart. The edge lies 0.022 Å⁻¹ from the zone-boundary point k = (0, 1, 0), where time reversal makes them meet, and 2.4 meV higher than the band there. Near that point they part by 2αk, with a linear coefficient α of 0.37 eV Å along [1 0 0] and next to nothing across it. The spins keep mostly to one axis, along [0 1 0]. Their component along it makes up 100% of their squared length, with each direction of k weighted by its splitting squared. Rashba's pattern makes up 50% of the spins' squared length, with the same weights.", "Spins at the conduction edge: the band's two branches lie 3.3 meV apart. The edge lies 0.018 Å⁻¹ from the zone-boundary point k = (0, 0, 0.5), where time reversal makes them meet, and under 1 meV lower than the band there. At that point the level is fourfold, or nearly, so no one linear coefficient describes it. In the directions that were tried, a step of 0.004 Å⁻¹ parts the two levels nearest the gap as an α of up to 0.09 eV Å would, which doesn't count.", "The remaining notes are on the crystal's structure and ground state.", "In r²SCAN+rVV10, a gap as narrow as this crystal's is often half the real one, or less."]}, "run_times": {"this_property": ["r²SCAN single point, 2 runs (12 atoms): 9 s (24 k-points) and 18 s (120 k-points) on 4 vCPUs (AMD EPYC).", "r²SCAN single point with band energies (12 atoms, 81 k-points, bands at 100 k-points): 24 s on 16 vCPUs (AMD EPYC).", "r²SCAN single point with band energies (12 atoms, 81 k-points, bands at 18 k-points): 30 s on 4 vCPUs (AMD EPYC).", "r²SCAN+SOC single point with band energies (12 atoms, 81 k-points, with a search for the band edges over many further k-points): 99 s on 16 vCPUs (AMD EPYC).", "Together these used 37 vCPU-minutes."]}}